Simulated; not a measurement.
{"formula": "Fe5Co3", "space_group": "Im-3m", "property": "magnetic moments under pressure", "method": {"name": "r²SCAN, from cells of slightly less and more volume with the shape and atoms relaxed, at 0 K", "program": "dft", "known_error": "In our tests of r²SCAN on three strongly magnetic metals, the net moment's fall with pressure was within 12% of the measured one in two of them, but three times too small in YFe₂, and in 29 crystals whose d ln m/d ln V was 1 or more, another meta-GGA found no magnetic order in half, and typically differed by a factor of two in the rest."}, "notes": ["The remaining notes are on the crystal's structure and ground state.", "r²SCAN can give a metal moments that are too large, or that the real one lacks, and can choose the wrong order."], "structure": {"cell": {"a": 5.672}, "sites": [["Fe", "2a", 0, 0, 0], ["Fe", "8c", 0.25, 0.25, 0.25], ["Co", "6b", 0, 0.5, 0.5]], "relaxed_in": "r²SCAN", "starting_structure": "a calculated one from the Materials Project"}, "values": {"log_moment_slope_with_log_volume": 0.41, "hydrostatic_bulk_modulus_GPa": 200}, "ground_state": {"method": "r²SCAN", "program": "dft", "energy_above_hull_meV_per_atom": 0, "magnetic_order": "ferromagnetic"}, "notes_on_the_results": {"notes": ["With 2% less and more volume (steps of 0.02 in ln V), and the shape and atoms relaxed, in the same magnetic order, the pressure changes by +4.24 and −3.76 GPa, which is a bulk modulus of 200 GPa.", "The integral of the spin density's size, which is 2.68 μB per atom, changes by −0.75% when squeezed and by +0.88% when stretched, so d ln m/d ln V is 0.41. The net moment changes by −0.075 and +0.108 μB per formula unit."]}, "run_times": {"this_property": ["r²SCAN relaxation in a fixed cell, 3 runs (8 atoms, 10×10×10 k-mesh, spin-polarised, 1 step): 7 to 9 s each on 16 vCPUs (AMD EPYC), summing to 23 s."]}}